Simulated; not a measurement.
{"formula": "BiOCl", "space_group": "P4/nmm", "property": "point defect", "of": {"defect": "N on O's site"}, "method": {"name": "HSE06 supercell at one k-point, with the atoms held where r²SCAN+rVV10 left them after a search in PBEsol, and corrected for its size", "program": "VASP 6.6.1, with our DFT code for the band gap and the permittivities, and pydefect 0.10.1 for the correction"}, "notes": ["Charges from +3 to −1 were calculated, in a supercell of 48 atoms whose images lie 10.7 Å apart. There, at one mean-value k-point, away from Γ, VASP relaxed 21 defect structures with PBEsol, and then, with r²SCAN+rVV10, the best at each charge that the defect held. A relaxation stops, often at its first step in the second functional, once it is predicted to gain under 4 meV more in the first or 8 meV in the second, and that gain is counted. One that runs out of steps may have up to 50 meV left. The size correction (after Kumagai and Oba) uses a static permittivity of 12 to 59 by axis.", "In such a compound of Bi, HSE06's gap may be too wide as well as too narrow, and the levels' depths err with it.", "The remaining notes are on the crystal's structure and ground state.", "Without spin–orbit coupling, a wide gap in r²SCAN+rVV10 of an oxide of Bi is typically within about 10% of the measured edge of absorption.", "With spin–orbit coupling a gap in r²SCAN+rVV10 is usually too narrow, so it needn't be nearer the real one than the gap without."], "caution": "Some of these results are doubtful; see the notes after them.", "structure": {"origin_choice": 2, "cell": {"a": 3.887, "c": 7.377}, "sites": [["Bi", "2c", 0.25, 0.25, 0.17], ["O", "2a", 0.75, 0.25, 0], ["Cl", "2c", 0.25, 0.25, 0.6492]], "relaxed_in": "r²SCAN+rVV10", "starting_structure": "a measured one from the Crystallography Open Database"}, "values": {"host_band_gap_eV": 3.58, "stable_charges": null, "transition_levels": [{"charges": "+3/+2", "above_valence_band_eV": 1.1, "below_conduction_band_eV": 2.48}, {"charges": "+2/-1", "above_valence_band_eV": null, "below_conduction_band_eV": null}]}, "ground_state": {"method": "r²SCAN+rVV10", "program": "our DFT code", "energy_above_hull_meV_per_atom": 0, "magnetic_order": "none"}, "notes_on_the_results": {"notes": ["VASP then ran HSE06 on six of the defect's structures and on the perfect cell, with the atoms held. Those are the states that were stable in r²SCAN or might become so, and the hybrid hasn't tested any other charge. The valence-band top is the perfect cell's highest level, moved by r²SCAN's step from its k-point to the true top, and the gap of 3.6 eV is HSE06's by our DFT code. These values leave out spin–orbit coupling, which narrows the ground state's gap by 0.33 eV.", "The study in r²SCAN has these doubts. The closed shell at a charge of +1 came out unstable beside a stable open one, from whose structure it wasn't started. So a lower form or spin of it may have been missed, and its energy and levels aren't settled. The hybrid ran only on its structures, so a level beside a charge of +1 isn't settled here either.", "As the Fermi level rises through the gap, the defect's charge seems to go from +3 to +2, then −1. (+3/+2) lies 1.10 eV above the valence-band top and 2.48 eV below the conduction-band bottom. (+2/−1) isn't settled, and came out 1.25 eV above the valence-band top and 2.33 eV below the conduction-band bottom. It takes more than one electron at once (negative U), and there the charge +1 lies 0.41 eV higher and 0 lies 0.40 eV higher.", "Counting from the valence-band top, the study from r²SCAN+rVV10's energies, in the same gap, has (+3/+2) at 1.05 eV; (+2/−1) at 1.14 eV. Not all of that study's levels are settled.", "At a charge of −1, it has 4 Bi at 2.25 Å and 4 O at 2.78 Å, where O had 4 Bi at 2.31 Å and 4 O at 2.75 Å. At a charge of +2, with one unpaired electron and 66% of the atoms' spin on one N, it has 1 O at 1.36 Å and 2 Bi at 2.30 Å, where O had 4 Bi at 2.31 Å and 4 O at 2.75 Å (of which 2 Bi are now 3.64 Å away and 3 O are now 3.12 to 4.15 Å away), and lies 1.5 Å off the site. At a charge of +3, it has 1 O at 1.27 Å and 2 Bi at 2.41 Å, where O had 4 Bi at 2.31 Å and 4 O at 2.75 Å (of which 2 Bi are now 3.73 Å away and 3 O are now 3.18 to 4.25 Å away), and lies 1.6 Å off the site.", "At a charge of +3, HSE06 leaves a force of 1.1 eV/Å, net of any in the perfect cell, on an atom, so that state might gain up to some tenths of an eV by relaxing.", "No charge more positive than +3 was calculated, though it may reach one, so a level may be missing. Only the nearest neighbours are listed, so longer bonds may be left out."], "on_the_method": {"known_error": "Only two deep acceptors' levels were checked, which were 0.06 and 0.13 eV deeper than measured."}}, "run_times": {"this_property": ["Our DFT code, r²SCAN single point, 2 runs (6 atoms): 3 s (72 k-points) and 6 s (384 k-points) on 4 vCPUs (AMD EPYC).", "Our DFT code, r²SCAN single point with band energies, 4 runs (6 atoms, 72 k-points): from 4 s (bands at 10 k-points) to 7 s (bands at 51 k-points) on 4 vCPUs (AMD EPYC), summing to 22 s.", "Our DFT code, HSE06 single point with band energies (6 atoms, 75 k-points, bands at 4 k-points): 16 s on 16 vCPUs (AMD EPYC).", "Our DFT code, r²SCAN single point with band energies (6 atoms, 216 k-points, bands at 4 k-points): 6 s on 4 vCPUs (AMD EPYC).", "Our DFT code, r²SCAN DFPT Γ-point phonons, permittivity and Born charges with their ground state (6 atoms, 72 k-points, further k-points of its own for the field's response): 26 s on 4 vCPUs (AMD EPYC).", "Our DFT code, r²SCAN DFPT Γ-point phonons with their ground state (6 atoms, 300 k-points): 18 s on 16 vCPUs (AMD EPYC).", "pydefect, finite-size charge corrections, 31 runs: 1 to 4 s each on 4 vCPUs (AMD EPYC), summing to 74 s.", "Its runs, timed or not, include those on the perfect crystal, and the semilocal search for the defect's structures."]}}